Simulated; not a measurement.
{"formula": "Mn5Si", "space_group": "Amm2", "property": "orbital make-up of the electronic states", "method": {"name": "r²SCAN, with Löwdin's projections of the states", "program": "our DFT code", "known_error": "In our tests on 61 crystals, our DFT code and VASP agreed within 0.05 eV on a centre and 1 point on a share nine times in ten, but another choice of orbitals often changes a share by 10 to 60% of itself, and typically moves a centre by 0.1 eV, or by 0.3 for an early metal's d and 0.7 for a metal's p."}, "notes": ["Our DFT code projects the states on free atoms' orbitals, made orthogonal by Löwdin's method, and our own script averages over energy, so counts and shares are approximate.", "A shell's centre is the mean energy of the middle 80% of its filled states, over all its element's atoms, and its marks are the means around their 10% and 90% points. Its count includes its share of the bonds, so a formally empty shell has one too.", "Energies are from the Fermi level, and states are counted down to −12 eV, or −17 for Si 3p. A shell may have gaps between its marks, so its centre is a mean and needn't be a level. Weight in a distant band can pull a mark far out, and the centre too.", "Densities of states are of both spins, and are converged to about 5%, except beside narrow peaks and in dips. Those at the Fermi level are averaged over about 0.1 eV, so beside a steep edge they take in its tail.", "The rest of the states lies in shells that aren't named, such as most elements' outer s, or in no orbital, as between the atoms. Most metals' empty p shells aren't projected on, so their neighbours' counts and shares take in part of that weight.", "The remaining notes are on the crystal's structure and ground state.", "r²SCAN can give a metal moments that are too large, or that the real one lacks, and can choose the wrong order.", "r²SCAN's large moments on Mn made several metals' volumes over 5% too large in our tests."], "caution": "The crystal's structure or ground state is in some doubt; see the notes after the results.", "structure": {"cell": {"a": 3.826, "b": 3.836, "c": 10.795}, "sites": [["Mn", "2a", 0, 0, 0], ["Mn", "2a", 0, 0, 0.3249], ["Mn", "2a", 0, 0, 0.6593], ["Mn", "2b", 0.5, 0, 0.499], ["Mn", "2b", 0.5, 0, 0.8277], ["Si", "2b", 0.5, 0, 0.1721]], "relaxed_in": "r²SCAN", "starting_structure": "a calculated one from the Alexandria database"}, "values": {"filled_shells": {"Mn 3d": {"electrons_per_atom": 5.7, "centre_eV": -2.87, "lower_mark_eV": -4.6, "upper_mark_eV": -0.9}, "Si 3p": {"electrons_per_atom": 3.4, "centre_eV": -4.1, "lower_mark_eV": -6.4, "upper_mark_eV": -1.2}}, "states_at_the_fermi_level_per_eV_per_atom": 0.51, "mean_states_per_eV_per_atom_in_ranges_from_the_fermi_level": {"−1.5 to 0 eV": 0.69, "−0.3 to 0 eV": 0.64, "0 to 0.3 eV": 0.68, "0 to 1.5 eV": 0.84}, "shares_at_the_fermi_level_percent": {"Mn 3d": 76, "Si 3p": 8, "the rest": 16}, "states_at_the_fermi_level_per_eV_per_atom_of_its_element": {"Mn 3d": 0.47, "Si 3p": 0.25}}, "ground_state": {"method": "r²SCAN", "program": "our DFT code", "energy_above_hull_meV_per_atom": 44, "magnetic_order": "ferrimagnetic"}, "notes_on_the_results": {"notes": ["Within 1.5 eV of the Fermi level the density of states, per eV and atom and averaged over about 0.1 eV, is highest (0.99) at +1.40 eV. Within 1.5 eV of the Fermi level it is lowest (0.51) at the Fermi level.", "The remaining notes are on the crystal's structure and ground state.", "The crystal's relaxation moved far from the starting structure.", "The crystal's relaxation began in space group P-62m with 6 atoms in the primitive cell, and didn't keep that symmetry.", "Against the structure on which the magnetic orders were first compared, the lowest one's relaxation strains the crystal by up to 29.9% and shifts atoms by up to 0.46 Å."]}, "run_times": {"this_property": ["Our DFT code, r²SCAN single point with density of states (6 atoms, 630 k-points, 3,672-point k-mesh for the density of states, spin-polarised): 93 s on 16 vCPUs (AMD EPYC)."]}}